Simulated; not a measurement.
{"formula": "MnSO4", "space_group": "Cmcm", "property": "relaxed structure and ground state", "method": {"name": "AM05", "program": "VASP 6.6.1", "in_general": "The crystal is relaxed with density functional theory in VASP, a plane-wave PAW code, using AM05, a GGA functional, with spin. DFT starts from a learned potential's guess (PET-MAD or PET-OMat) where that lies near the starting structure, and from the starting structure too where the guess goes far. A few collinear magnetic orders are tried wherever a moment survives, and the relaxation keeps the starting symmetry unless such an order lowers it. All this is at 0 K, for perfectly ordered crystals, without zero-point energy, spin–orbit coupling, a Hubbard U or long-range dispersion forces. VASP gives the energies, forces and stresses, and our own optimiser moves the atoms and the cell, with the stress corrected for the finite cutoff."}, "values": {"volume_Å3_per_atom": 12.23, "density_g_per_cm3": 3.42, "band_gap_eV": 2.23, "least_direct_gap_eV": 2.3, "magnetic_order": "antiferromagnetic", "net_spin_moment_μB_per_formula_unit": 0.0, "largest_atomic_spin_moment_μB": 4.07}, "structure": {"cell": {"a": 5.29, "b": 8.129, "c": 6.828}, "sites": [["Mn", "4a", 0, 0, 0], ["S", "4c", 0, 0.3474, 0.25], ["O", "8f", 0, 0.2472, 0.0706], ["O", "8g", 0.2313, 0.4556, 0.25]], "relaxed_in": "AM05", "starting_structure": "a measured one from the Crystallography Open Database", "before_relaxation": {"space_group": "Cmcm", "cell": {"a": 5.267, "b": 8.046, "c": 6.848}, "sites": [["Mn", "4a", 0, 0, 0], ["S", "4c", 0, 0.35, 0.25], ["O", "8f", 0, 0.25, 0.058], ["O", "8g", 0.25, 0.469, 0.25]]}}, "measured": ["Measured at an unlisted temperature: a = 5.267 Å, b = 8.046 Å and c = 6.848 Å (Neues Jahrbuch für Mineralogie. Monatshefte, page 210, 1958; COD 1538523). The relaxed volume is 1.2% larger. In the measured cell, the relaxed fractional coordinates put every atom within 0.15 Å of its measured place. One S atom's 4 nearest O in the measured crystal lie at a mean of 1.58 Å, and in the relaxed one the same atoms lie at a mean of 1.49 Å. Either the calculation or the measurement may be at fault, since published coordinates are often much less sure than the cell."], "notes_on_the_results": {"notes": ["Relaxed MnSO₄: space group Cmcm, 12 atoms in the primitive cell, 12.23 Å³ per atom, 3.42 g/cm³", "Neighbours: Mn has 6 O (2 at 2.07 and 4 at 2.25 Å) [MnO₆ octahedron, angles 78 to 102°]. S has 4 O (2 at 1.47 and 2 at 1.51 Å). O1 has 1 S at 1.47 Å and 1 Mn at 2.07 Å (S–O–Mn 137°). O2 has 1 S at 1.51 Å and 2 Mn at 2.25 Å. The shortest Mn–Mn distance is 3.41 Å.", "Elemental S couldn't be calculated in AM05, so there is no formation energy.", "Elemental O couldn't be calculated in AM05, so there is no formation energy.", "Magnetism: antiferromagnetic, with no net moment. Spins are opposed in all of the Mn–Mn pairs at 3.41 Å and in none at 4.85 Å. The spins form alternating (001) layers, 3.4 Å apart. The moments within atomic spheres, whose radii are about 0.4 of each atom's shortest bond and so grow with it, are Mn ±4.07 μB.", "This is the lowest state found from nine collinear starts. On the structure relaxed from parallel spins, rougher runs with fewer k-points give the states these energies in meV per Mn, by the share of Mn–Mn pairs that are opposed: this order (all at 3.43 Å and none at 4.85 Å), −19.4; all at 3.43 Å and half at 4.85 Å, −17.3; half at 3.43 Å and half at 4.85 Å, −14.1; none at 3.43 Å and all at 4.85 Å, −12.9; parallel, 0. With each relaxed and with the full k-points, this state lies 19.8 meV per Mn below parallel spins. In the rougher runs, another order has nearly this one's energy, and a gap in AM05 that is about 0.6 eV narrower. The list leaves out further states, from −11.4 up.", "Band gap (AM05): 2.23 eV, indirect, from the zone-boundary point k = (0.5, 0.5, 0.5) to the zone-boundary point k = (0, 1, 0.5). The least direct gap is 2.30 eV, at the zone-boundary point k = (0, 1, 0.5). Here k is in the reciprocal axes of the conventional cell."]}, "run_times": {"this_calculation": ["VASP, AM05 single point, 5 runs (12 atoms, spin-polarised): from 8.0 min (32 k-points, light settings) to 27 min (144 k-points) on 16 vCPUs, summing to 87 min.", "VASP, AM05 single point, 7 runs (24 atoms, 16 k-points, spin-polarised, light settings): 1.7 to 26 min each on 32 vCPUs (AMD EPYC), summing to 2.0 h.", "The learned potential PET-OMat, finite-difference Hessian to precondition DFT's relaxation, 2 runs (12 atoms): 8 to 9 s each on 4 vCPUs.", "VASP, AM05 relaxation, 2 runs (12 atoms, spin-polarised): 47 min (45 k-points, 4 steps) and 65 min (144 k-points, 3 steps) on 16 vCPUs (AMD EPYC).", "VASP, AM05 single point with band energies (12 atoms, 144 k-points, bands at 189 k-points, spin-polarised): 32 min on 16 vCPUs (AMD EPYC).", "Together these used 125 vCPU-hours."]}}